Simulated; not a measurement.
{"formula": "CuBSeS", "space_group": "I2_12_12_1", "property": "refractive index and optical absorption", "method": {"name": "r²SCAN by independent particles, moved to HSE06's gap, without excitons, local fields, phonons or spin–orbit coupling", "program": "dft", "known_error": "In our tests on 54 crystals with direct gaps over 1.2 eV, it missed the refractive index measured below the gap by 3% on average, while Abbe numbers were about a quarter too high, and absorption near the edge was often only half the measured."}, "notes": ["The onsets share the error of HSE06's gap. In our tests on 80 compounds of Cu or Ag, HSE06 missed the measured gap by 0.35 eV on average, and was usually too narrow.", "The remaining notes are on the crystal's structure and ground state.", "r²SCAN puts Cu's and Ag's filled d levels too high, so such a compound's gap is typically 0.6 to 1.1 eV too narrow, and can close."], "structure": {"cell": {"a": 5.032, "b": 5.237, "c": 9.355}, "sites": [["Cu", "4c", 0, 0.25, 0.1079], ["B", "4c", 0, 0.25, 0.6181], ["Se", "4a", 0.2905, 0, 0.25], ["S", "4b", 0.25, 0.5593, 0]], "relaxed_in": "r²SCAN", "starting_structure": "a calculated one from the Open Quantum Materials Database"}, "values": {"refractive_index_at_long_wavelengths": 2.77, "electronic_permittivity": 7.66, "refractive_index_at_589_nm": 2.95, "refractive_index_at_589_nm_by_polarisation": {"along a": 2.92, "along b": 2.99, "along c": 2.95}, "birefringence_at_long_wavelengths": 0.056, "birefringence_at_589_nm": 0.071, "abbe_number": null, "onset_of_direct_absorption_at_1_per_μm_eV": 3.12, "onset_above_band_gap_eV": 0.53, "onset_of_direct_absorption_at_10_per_μm_eV": 3.62, "direct_absorption_at_589_nm_per_μm": 0, "efficiency_of_an_ideal_solar_cell_0.5_μm_thick_by_direct_absorption_percent": 3.3}, "ground_state": {"method": "r²SCAN", "program": "dft", "energy_above_hull_meV_per_atom": 37, "magnetic_order": "none"}, "notes_on_the_results": {"notes": ["Every transition is moved up by 0.74 eV, which makes the least direct gap 2.58 eV, as in HSE06. That is also its band gap.", "The transition across r²SCAN's least direct gap, at Γ, is forbidden or nearly so: its Kane energy 2|p|²/m is under 0.01 eV. The first transition at that point whose mean Kane energy is 1 eV or more lies 1.24 eV higher.", "Direct absorption that is under 1 per μm, but can still matter in a thick piece, begins at the least direct gap of 2.58 eV.", "Some polarisation reaches 1 per μm at 2.99 eV, and at 3.21 eV all of them do, a spread of 0.23 eV. By axis, it is first reached at 3.14 eV along a, 2.99 eV along b and 3.21 eV along c.", "Up to 10 eV, the mean ε₂, smoothed, has peaks of 11 at 4.4 eV, 11 at 5.5 eV and 10 at 8.5 eV.", "The mean index rises by 0.1614 from 656 to 486 nm, for an Abbe number of 12.1, which doesn't count, since the crystal absorbs at or near those wavelengths.", "Sunlight (AM1.5G) offers 5.2 mA/cm² above the band gap of 2.58 eV, of which a film 500 nm thick on a mirror, with no reflection at its front, absorbs 1.6. With only the radiative loss of a perfect absorber with that gap, a film's efficiency would be 3.3%."]}, "run_times": {"this_property": ["HSE06 single point with band energies (8 atoms, 75 k-points, bands at 8 k-points): 20 s on 16 vCPUs (AMD EPYC).", "r²SCAN single point with independent-particle optics, 2 runs (8 atoms, 128 k-points): 9 s (1 k-point for the optics, 13 empty bands) and 80 s (27 empty bands) on 4 vCPUs (AMD EPYC).", "Together these used 11 vCPU-minutes."]}}